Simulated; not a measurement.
{"formula": "SrYZn4", "space_group": "P6/mmm", "property": "relaxed structure and formation energy", "method": {"name": "r²SCAN", "program": "dft", "known_error": "On alloys and other crystals with few anions or none in our tests, it missed measured formation enthalpies by 0.05 eV per atom and volumes by 1.5% on average. Its competing phases and elements may have used one too. Put on one zero, their energies agreed within 0.13 meV per atom in nine of ten, but about one magnetic run in fifty ended in another state."}, "notes": ["A learned potential took the relaxation's first steps, and DFT finished it. No distortion of lower symmetry was looked for, except any that an order of spins or orbitals brings, so the crystal may be unstable against one.", "The hull is built from a list of measured and predicted phases of these elements, in the same method. Most of those were relaxed by a learned potential and then loosely by DFT, which in a few left the potential's cell as it was.", "In our tests the cohesive energies of 22 transition metals missed by 0.4 eV per atom on average, and a compound carries its elements' errors in proportion.", "The states at the Fermi level are averaged over about 0.1 eV.", "The formation energy is relative to fcc Sr (ferromagnetic in r²SCAN, unlike the real metal; the moments lower that metal by about 8 meV per Sr atom), hcp Y (ferromagnetic in r²SCAN, unlike the real metal; the moments lower that metal by about 40 meV per Y atom) and hcp Zn.", "Our list of phases has no other structure of this formula, so none was compared."], "structure": {"cell": {"a": 4.535, "c": 7.534}, "sites": [["Sr", "1a", 0, 0, 0], ["Y", "1b", 0, 0, 0.5], ["Zn", "4h", "1/3", "2/3", 0.3033]], "relaxed_in": "r²SCAN", "before_relaxation": {"source": "a guess, made by putting other elements into another crystal's structure, and relaxing or resizing it with learned potentials", "space_group": "P6/mmm", "cell": {"a": 4.505, "c": 7.634}, "sites": [["Sr", "1a", 0, 0, 0], ["Y", "1b", 0, 0, 0.5], ["Zn", "4h", "1/3", "2/3", 0.2988]]}}, "values": {"formation_energy_eV_per_atom": -0.375, "energy_above_hull_meV_per_atom": 0, "cohesive_energy_eV_per_atom": 2.34, "band_gap_eV": 0.0, "states_at_fermi_level_per_eV_per_atom": 0.52, "unenhanced_sommerfeld_coefficient_mJ_per_K2_per_mol_of_atoms": 1.23, "density_g_per_cm3": 5.42, "volume_Å3_per_atom": 22.36, "magnetic_order": "none", "dimensions_of_bonding": 3, "is_polar": false, "nearest_neighbours_Å": {"Zn–Zn": 2.62, "Y–Zn": 3.01, "Sr–Zn": 3.47}, "neighbours": {"Sr": "12 Zn at 3.47 Å and 2 Y at 3.77 Å", "Y": "12 Zn at 3.01 Å and 2 Sr at 3.77 Å", "Zn": "4 Zn (3 at 2.62 and 1 at 2.96 Å), 3 Y at 3.01 Å and 3 Sr at 3.47 Å"}, "lowest_mixture_of_other_formulas": [{"formula": "SrZn2", "space_group": "Imma", "share_of_atoms": 0.5, "formation_energy_eV_per_atom": -0.246, "structure_is_from": "the Materials Project"}, {"formula": "YZn2", "space_group": "Imma", "share_of_atoms": 0.5, "formation_energy_eV_per_atom": -0.453, "structure_is_by_analogy": true}], "energy_above_that_mixture_meV_per_atom": -26}, "notes_on_the_results": {"notes": ["The relaxed crystal is itself among the listed phases, one built by analogy with a form of YMgZn₄.", "No lower state came from starting with parallel spins."]}, "run_times": {"relaxation_and_ground_state": ["The learned potential PET-MAD, first guess at the structure, which DFT may not use (6 atoms): 21 s on 4 vCPUs (Intel Xeon).", "r²SCAN single point, 5 runs (6 atoms): from 6 s (320 k-points, light settings) to 12 s (320 k-points, spin-polarised, light settings) on 4 vCPUs (AMD EPYC), summing to 44 s.", "r²SCAN relaxation (6 atoms, 405 k-points, 6 steps): 12 s on 4 vCPUs (AMD EPYC).", "r²SCAN relaxation (6 atoms, 847 k-points, 4 steps): 7 s on 16 vCPUs (AMD EPYC).", "r²SCAN single point with band energies (6 atoms, 486 k-points, bands at 155 k-points): 18 s on 4 vCPUs (AMD EPYC).", "Together these used 8.2 vCPU-minutes."]}}